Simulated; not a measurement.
{"formula": "GeSb4S7", "space_group": "P2_1/m", "property": "point defect", "of": {"defect": "S on Ge's site"}, "method": {"name": "HSE06 supercell at one k-point, with the atoms held where r²SCAN+rVV10 left them after a search in PBEsol, and corrected for its size", "program": "VASP 6.6.1, with our DFT code for the band gap and the permittivities, and pydefect 0.10.1 for the correction", "known_error": "This sort of defect wasn't checked systematically, but donors' levels deeper than 0.1 eV were 0.3 eV from measured ones on average, and anion vacancies' 0.5 eV."}, "notes": ["Charges from +2 to 0 were calculated, in a supercell of 72 atoms whose images lie 11.3 Å apart. There, at one mean-value k-point, away from Γ, VASP relaxed eleven defect structures with PBEsol, and then, with r²SCAN+rVV10, the best at each charge that the defect held. A relaxation stops, often at its first step in the second functional, once it is predicted to gain under 4 meV more in the first or 8 meV in the second, and that gain is counted. One that runs out of steps may have up to 50 meV left. The size correction (after Kumagai and Oba) uses a static permittivity of 11 to 90 by axis.", "Only the nearest neighbours are listed, so longer bonds may be left out.", "The remaining notes are on the crystal's structure and ground state.", "The gap in r²SCAN+rVV10 is typically 20 to 30% too narrow, by our tests."], "caution": "Some of these results are doubtful; see the notes after them.", "structure": {"cell": {"a": 11.343, "b": 3.814, "c": 13.97, "beta": 104.97}, "sites": [["Ge", "2e", 0.1377, 0.25, 0.2924], ["Sb", "2e", 0.4245, 0.25, 0.8759], ["Sb", "2e", 0.555, 0.25, 0.613], ["Sb", "2e", 0.8378, 0.25, 0.0272], ["Sb", "2e", 0.8479, 0.25, 0.4515], ["S", "2e", 0.0099, 0.25, 0.6088], ["S", "2e", 0.026, 0.25, 0.8923], ["S", "2e", 0.261, 0.25, 0.4617], ["S", "2e", 0.3926, 0.25, 0.0434], ["S", "2e", 0.5409, 0.25, 0.3172], ["S", "2e", 0.7386, 0.25, 0.7524], ["S", "2e", 0.7467, 0.25, 0.1744]], "relaxed_in": "r²SCAN+rVV10", "starting_structure": "a guess, made by putting other elements into another crystal's structure, and relaxing or resizing it with learned potentials"}, "values": {"host_band_gap_eV": 1.63, "stable_charges": [2, 0], "further_charges_may_be_stable": true, "transition_levels": [{"charges": "+2/0", "above_valence_band_eV": 0.35, "below_conduction_band_eV": 1.28}]}, "ground_state": {"method": "r²SCAN+rVV10", "program": "our DFT code", "energy_above_hull_meV_per_atom": 25, "magnetic_order": "none"}, "notes_on_the_results": {"notes": ["VASP then ran HSE06 on three of the defect's structures and on the perfect cell, with the atoms held. Those are the states that were stable in r²SCAN or might become so, and the hybrid hasn't tested any other charge. The valence-band top is the perfect cell's highest level, moved by r²SCAN's step from its k-point to the true top, and the gap of 1.6 eV is HSE06's by our DFT code. These values leave out spin–orbit coupling, which narrows the ground state's gap by 0.03 eV.", "As the Fermi level rises through the gap, the defect's charge goes from +2 to 0. (+2/0) lies 0.35 eV above the valence-band top and 1.28 eV below the conduction-band bottom. It takes more than one electron at once (negative U), and there the charge +1 lies 0.30 eV higher. No negative state was found to be stable in the gap.", "Counting from the valence-band top, the study from r²SCAN+rVV10's energies, in the same gap, has (+2/0) at 0.26 eV.", "At a charge of +2, it has 3 S at 2.05 to 2.10 Å, where Ge had 3 S at 2.42 to 2.54 Å, and lies 0.6 Å off the site. At a charge of 0, it has 2 S at 2.06 Å, where Ge had 3 S at 2.42 to 2.54 Å (of which 1 S is now 3.28 Å away), and lies 1.0 Å off the site.", "No run was made at a negative charge, since the search stops where PBEsol shows no level of the defect's own for more electrons, so such a state isn't ruled out. Not every starting structure settled in the search for a distortion that traps an electron at a charge of +2, so a lower state at a charge of +1 may have been missed.", "The remaining notes are on the crystal's structure and ground state.", "Learned potentials relaxed some other structures of this formula and put them higher, and DFT didn't calculate them, so one may still be lower."]}, "run_times": {"this_property": ["Our DFT code, r²SCAN single point (24 atoms, 18 k-points): 16 s on 4 vCPUs (AMD EPYC).", "Our DFT code, r²SCAN single point (24 atoms, 72 k-points): 10 s on 16 vCPUs (AMD EPYC).", "Our DFT code, r²SCAN single point with band energies, 3 runs (24 atoms): from 12 s (42 k-points, bands at 4 k-points) to 15 s (18 k-points, bands at 26 k-points) on 16 vCPUs (AMD EPYC), summing to 42 s.", "Our DFT code, HSE06 single point with band energies (24 atoms, 30 k-points, bands at 4 k-points): 5.1 min on 32 vCPUs (AMD EPYC).", "Our DFT code, r²SCAN DFPT Γ-point phonons, permittivity and Born charges with their ground state (24 atoms, 42 k-points, further k-points of its own for the field's response): 3.6 min on 16 vCPUs (AMD EPYC).", "Our DFT code, r²SCAN DFPT Γ-point phonons with their ground state (24 atoms, 160 k-points): 11 min on 16 vCPUs (AMD EPYC).", "pydefect, finite-size charge corrections, 16 runs: 2 to 8 s each on 4 vCPUs, summing to 57 s.", "Its runs, timed or not, include those on the perfect crystal, and the semilocal search for the defect's structures."]}}